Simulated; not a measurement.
{"formula": "MgPdO3", "space_group": "R3c", "property": "lattice thermal conductivity", "of": {"temperature_K": 300}, "method": {"name": "the phonons' Boltzmann equation with three-phonon, four-phonon and isotope scattering, and wave-like tunnelling between branches, on forces from r²SCAN", "program": "The DFT code, phono3py 4.13 and FourPhonon 1.3, with our own scripts for the force constants", "known_error": "In our test of r²SCAN near 300 K on 44 crystals that are bonded in three dimensions, it lay typically 13% above single crystals' measured values and 50% above polycrystals', and one in ten was off by a factor of 2."}, "notes": ["The conductivity is a mean over directions, for the perfect lattice as it is at 0 K, whether or not that survives to this temperature.", "The force constants were fitted to the forces in 142 randomly displaced supercells, with Born charges found by perturbation theory with r²SCAN.", "The strongest bonds set the cubic forces' share, which says little of a loosely held atom.", "The carriers' medians are weighted by the heat that each mode carries, and that of the free path needn't be the product of the other two. These medians follow whichever modes still carry the heat, so more scattering can raise them.", "Branches are counted from the lowest at each wavevector.", "The phonons' mesh has 1,089 wavevectors, and a listed mode's share of the heat is that of all its equivalent wavevectors together. The modes nearest Γ also stand for the longer waves that the mesh misses, so their shares, and those of the lowest frequencies, depend on the mesh.", "Tunnelling between branches is in the conductivity, and is left out of the shares of the heat and of the medians.", "The grains' walls are taken to scatter every phonon. The values by axis within one grain include tunnelling.", "The crystal is taken as perfectly ordered, and any mixing of its elements on one kind of site, as in a solid solution, would usually lower the conductivity, and greatly if their masses differ widely.", "Wavevectors q are in the reciprocal axes of the conventional cell."], "caution": "The crystal's structure or ground state is in some doubt; see the notes after the results.", "structure": {"cell": {"a": 5.121, "c": 13.665}, "sites": [["Mg", "6a", 0, 0, 0], ["Pd", "6a", 0, 0, 0.2026], ["O", "18b", 0.0372, 0.3626, 0.2724]], "relaxed_in": "r²SCAN", "starting_structure": "a calculated one from the Open Quantum Materials Database"}, "values": {"conductivity_W_per_m_K": 37, "conductivity_by_axis_W_per_m_K": {"a": 34, "b": 34, "c": 42}, "isotopically_pure_conductivity_W_per_m_K": 39, "conductivity_in_100_nm_grains_W_per_m_K": 17, "conductivity_by_axis_within_one_100_nm_grain_W_per_m_K": {"a": 16, "b": 16, "c": 19}, "frequency_below_which_heat_is_carried_in_100_nm_grains_cm-1": {"50%": 135, "90%": 283}, "percent_of_heat_by_the_lowest_three_branches_in_100_nm_grains": 76, "lattice_thermal_diffusivity_mm2_per_s": 13, "isochoric_heat_capacity_MJ_per_m3_K": 2.9, "heat_carriers": {"median_free_path_nm": 110, "median_speed_km_per_s": 3.8, "median_lifetime_ps": 25, "percent_of_heat_capacity_that_carries_half_the_heat": 1.2}, "frequency_below_which_heat_is_carried_cm-1": {"50%": 96, "90%": 198}, "percent_of_heat_by_frequency_cm-1": {"0 to 50": 22, "50 to 100": 30, "100 to 150": 27, "150 to 200": 11, "200 to 250": 3, "250 to 300": 3, "over 300": 4}, "percent_of_heat_by_branch": {"1": 38, "2": 20, "3": 29, "4": 3, "5": 2, "6": 1, "7 to 30": 7}, "modes_that_carry_the_most_heat": [{"branch": 3, "at": "q = (1/11, 0, 0)", "equivalent_wavevectors": 6, "frequency_cm-1": 50, "speed_km_per_s": 7.3, "lifetime_ps": 120, "percent_of_heat": 6.1}, {"branch": 3, "at": "q = (0, 0, 1/3)", "equivalent_wavevectors": 2, "frequency_cm-1": 55, "speed_km_per_s": 6.7, "lifetime_ps": 200, "percent_of_heat": 4.1}, {"branch": 1, "at": "q = (1/11, 0, 1/3)", "equivalent_wavevectors": 6, "frequency_cm-1": 38, "speed_km_per_s": 3.6, "lifetime_ps": 290, "percent_of_heat": 3.6}, {"branch": 1, "at": "q = (1/11, 0, 0)", "equivalent_wavevectors": 6, "frequency_cm-1": 28, "speed_km_per_s": 4.2, "lifetime_ps": 190, "percent_of_heat": 3.3}, {"branch": 1, "at": "q = (0, 1/11, 1/3)", "equivalent_wavevectors": 6, "frequency_cm-1": 39, "speed_km_per_s": 3.8, "lifetime_ps": 200, "percent_of_heat": 2.9}, {"branch": 1, "at": "q = (1/11, 1/11, 0)", "equivalent_wavevectors": 6, "frequency_cm-1": 46, "speed_km_per_s": 3.8, "lifetime_ps": 160, "percent_of_heat": 1.8}, {"branch": 2, "at": "q = (0, 1/11, 1/3)", "equivalent_wavevectors": 6, "frequency_cm-1": 44, "speed_km_per_s": 4.2, "lifetime_ps": 96, "percent_of_heat": 1.7}, {"branch": 2, "at": "q = (1/11, 0, 0)", "equivalent_wavevectors": 6, "frequency_cm-1": 31, "speed_km_per_s": 4.7, "lifetime_ps": 77, "percent_of_heat": 1.6}], "heat_capacity_weighted_anharmonic_linewidth_percent_of_frequency": 0.55, "cubic_forces_at_classical_thermal_displacements_percent_of_harmonic": 14, "four_phonon_percent_of_heat_carrying_phonons_scattering": 2, "tunnelling_percent_of_conductivity": 1}, "ground_state": {"method": "r²SCAN", "program": "dft", "energy_above_hull_meV_per_atom": 33, "magnetic_order": "none"}, "notes_on_the_results": {"notes": ["The conductivity would be 2% higher without four-phonon scattering, and unchanged in the relaxation-time approximation.", "Our own correction for the longest sound waves, which phono3py's mesh samples poorly, gives 12% of the conductivity.", "By the fitted force constants, the lowest optical mode at Γ is 234 cm⁻¹, moving the atoms mostly along c, with 64% of its kinetic energy on Pd and 30% on Mg; and the lowest mode of the waves that double the cell, at q = (0, 1/2, 1), is 133 cm⁻¹, with 64% of its kinetic energy on Pd, 24% on O and 12% on Mg. A mode can be low because its atoms are heavy, so these shares needn't show which atom is held most loosely.", "A separate calculation of its harmonic spectrum, by frozen waves, found no imaginary mode at its own wavevectors.", "The remaining notes are on the crystal's structure and ground state.", "In our tests on compounds of Rh, Ir, Pd, Pt or Au with oxygen or a halogen, so narrow a gap in r²SCAN was typically 45 to 65% narrower than HSE06's, which may itself be too wide."]}, "run_times": {"this_property": ["Drawing of randomly displaced supercells: 2 s on 4 vCPUs (AMD EPYC).", "r²SCAN single point, 76 runs: from 8 s (50 atoms, 12 k-points) to 19 s (50 atoms, 3×3×3 k-mesh) on 16 vCPUs (AMD EPYC), summing to 14 min.", "r²SCAN single point, 70 runs: from 11 s (30 atoms, 18 k-points) to 25 s (40 atoms, 16 k-points) on 4 vCPUs (AMD EPYC), summing to 21 min.", "r²SCAN DFPT permittivity and Born charges with their ground state (10 atoms, 6×6×6 k-mesh, further k-points of its own for the field's response): 18 s on 16 vCPUs (AMD EPYC).", "phono3py and FourPhonon, phonon Boltzmann transport with three-phonon scattering and randomly sampled four-phonon processes, after a fit of force constants to given forces (10 atoms, 1,089 three-phonon q-points): 5.5 min on 16 vCPUs (AMD EPYC).", "Together these used 6.6 vCPU-hours."]}}